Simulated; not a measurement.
{"step": "CCHCCHCH(C)O* → CCHCCCH(C)O* + H*", "face": "Ru(10-15)", "about": "Part of a network of reactions for the thermal atomic layer deposition of Ru on itself. The slab was cut from the crystal at rev-vdW-DF2's lattice (a = 2.711, c = 4.276 Å), and is 7.2 Å thick, with its lowest 50% of atoms held. It has narrow (0001) terraces, between steps of both close-packed sorts. In rev-vdW-DF2's tests of this slab with Cl, CO and an adatom, a finer k-mesh than the energies' moved an energy of adsorption by up to 0.01 eV (0.6%), a wider cell (where the site was the same) by 0.01 eV (0.6%), and more held layers by 0.13 eV (7.0%), where the percentages are of those energies' mean size.", "method": "Plane-wave PAW DFT in our DFT code. rev-vdW-DF2 made the structures and vibrations, from starts that learned potentials proposed, and r²SCAN+rVV10, optB88-vdW and RPBE are single points on those structures. optB88-vdW is close kin to rev-vdW-DF2, so their agreement shows little, and RPBE has no dispersion, so it binds large fragments too weakly. A star marks what is adsorbed. Each fragment is alone in its cell on a clean face, where a film that grows is crowded and rough. Energies are electronic, with no zero-point energy unless they say so. The slab is Ru80, with its lowest 40 atoms held, in a cell of 1.35 nm² by 22.5 Å, with a dipole correction. Its k-mesh is 2×2 shifted for structures and 3×3 for energies, which are extrapolated from a Gaussian smearing of 0.2 eV. Each energy had a search for lower electronic states. rev-vdW-DF2's also tested for a magnet, and the other methods have spin only where it found one. Wavenumbers are with the slab held still, so by the reduced mass the stretch of a bond to one of its atoms is too low, by up to about half where that atom is much the lighter. Reactants and products are each at their lowest found, and apart, from runs that aren't among those timed here. Atoms count as bonded within 1.22 times the sum of their covalent radii plus 0.1 Å, and hollows of different stacking aren't told apart.", "search": "The learned potential PET-MAD began 18 scans and 40 guesses with the bonds half made, and refined the lowest, which it also tried at 24 other places. Another learned potential climbed from 32 copies of the lowest tops. DFT tried 2 of the lowest paths, and a lower one may exist. Moves between sites and conformers are taken to be faster than the step. One calculator jumped between all these structures, which is the likely cause of any warning on its trajectory's energy.", "known_errors": ["Against 15 barriers of small molecules on Ru, Rh, Ir and NiAl, derived from measurements (three are those of functionals that match molecular beams, one of them RPBE), the mean absolute error was 0.41 eV (46% of the mean size) in rev-vdW-DF2, 0.50 (55%) in r²SCAN+rVV10, 0.35 (39%) in optB88-vdW and 0.16 (18%) in RPBE. On average rev-vdW-DF2 put the 7 from the gas 0.56 eV (77%) too low, the 5 splittings on the surface 0.29 eV (31%) too low and the 3 recombinations 0.28 eV (22%) too high. In rev-vdW-DF2, 29 differences between them of over 0.2 eV (0.87 on average) were 58% off, and 86% had the right sign. So rev-vdW-DF2 missed our pass mark (0.2 eV and 25%, with differences under 50% off and 85% right in sign). RPBE met it. Trends between faces are barely tested. No measured case had a halogen, a precursor or a large ligand, or was on Mo or a silicide.", "A random 162 steps were searched again on PET-MAD alone, about three times as hard and from another seed. In rev-vdW-DF2 its top was over 0.1 eV lower (about 14% of a typical barrier) in 24, and that much higher in 11. Only 10 of the lower ones were converged saddles that lead to the products, and those were at most 0.5 eV lower.", "As a test of the program alone, VASP made r²SCAN+rVV10 single points on the same structures for 1099 steps of smaller fragments without spin. Its barriers differed from our DFT code's by a mean 0.004 eV (0.6% of their mean size), and by at most 0.03."], "outcome": "The top is a saddle that was converged on DFT's forces, with a negative curvature along its mode. DFT relaxations from its two sides gave the structures before and after it. Those could stop at 0.05 eV/Å, so either may be a shelf and no true minimum.", "top_above_the_reactants_eV": {"rev-vdW-DF2": 0.85, "r²SCAN+rVV10": 0.88, "optB88-vdW": 1.01, "RPBE": 0.91, "range": "0.16 eV, 18% of their mean size (0.16 eV without RPBE)"}, "reaction_energy_eV": {"rev-vdW-DF2": 0.09, "r²SCAN+rVV10": -0.03, "optB88-vdW": 0.27, "RPBE": 0.29, "range": "0.32 eV, 188% of their mean size (0.30 eV without RPBE)", "signs": "too near zero to tell"}, "rates": {"about": "By transition-state theory, at kT/h over the highest in free energy of the top and the two sides, with no tunnelling, diffusion or count of equivalent paths. Where two fragments meet, a constant is per site, and is to be multiplied by both coverages. The adsorbate's atoms vibrate harmonically on a rigid slab, with imaginary modes and those under 50 cm⁻¹ raised to that, which understates the entropy of what is loosely bound.", "°C": [200, 300, 400], "forward": {"rev-vdW-DF2_zero_point_change_to_the_top_eV": -0.2, "rev-vdW-DF2_prefactor_over_the_top_at_300_°C_per_s": "3.2e+13", "log10_rate_constant_per_s": {"rev-vdW-DF2": [6.4, 7.8, 8.7], "r²SCAN+rVV10": [6.1, 7.5, 8.5], "optB88-vdW": [4.7, 6.4, 7.5], "RPBE": [5.8, 7.3, 8.3], "range": [1.7, 1.4, 1.2], "range_without_RPBE": [1.7, 1.4, 1.2]}}, "backward": {"rev-vdW-DF2_zero_point_change_to_the_top_eV": 0.01, "rev-vdW-DF2_prefactor_over_the_top_at_300_°C_per_s": "1.6e+13", "log10_rate_constant_per_s": {"rev-vdW-DF2": [4.9, 6.4, 7.5], "r²SCAN+rVV10": [3.4, 5.2, 6.4], "optB88-vdW": [5.2, 6.7, 7.7], "RPBE": [6.5, 7.7, 8.6], "range": [3.1, 2.5, 2.2], "range_without_RPBE": [1.8, 1.5, 1.3]}}}, "in_rev-vdW-DF2": {"apart": {"CCHCCHCH(C)O*": "C to 3 Ru (×2); C to 1 Ru (×2); C to 2 Ru; O to 2 Ru", "CCHCCCH(C)O*": "C to 3 Ru (×2); C to 1 Ru; C to 2 Ru (×2); O to 2 Ru", "H*": "H to 2 Ru"}, "along_the_path": {"before": {"eV_against_the_top_on_the_structures_mesh": -0.3, "parting_C5–H6_Å": 1.15, "bonded": "C to 4 Ru; C to 1 Ru; C to 2 Ru (×2); C to 3 Ru; O to 1 Ru"}, "top": {"eV_against_the_top_on_the_structures_mesh": 0.0, "parting_C5–H6_Å": 1.57, "bonded": "C to 3 Ru (×2); C to 1 Ru; C to 2 Ru (×2); H to 1 Ru; O to 1 Ru"}, "after": {"eV_against_the_top_on_the_structures_mesh": -0.72, "parting_C5–H6_Å": 3.04, "bonded": "C to 4 Ru; C to 1 Ru; C to 3 Ru (×2); C to 2 Ru; H to 3 Ru; O to 1 Ru"}}, "at_the_top": {"bonds_to_the_slab_Å": {"C1–Ru(s)": [1.98, 2.08, 2.29], "C2–Ru(s)": [2.21], "C4–Ru(s)": [2.06, 2.26], "C5–Ru(s)": [2.13, 2.19], "H6–Ru(s)": [1.68], "C9–Ru(s)": [1.99, 2.01, 2.1], "O10–Ru(s)": [1.97]}, "own_bonds_Å": {"C1–C2": 1.45, "C2–C4": 1.43, "C4–C5": 1.43, "C5–C7": 1.57, "C7–C9": 1.54, "C7–O10": 1.41}, "bader_charge_e": -1.89, "bader_charges_e": {"C1": -0.48, "C2": -0.07, "C4": -0.26, "C5": -0.23, "C7": 0.57, "C9": -0.52, "O10": -0.96}, "work_function_eV": {"clean": 4.87, "with_it": 4.76}, "d_band_centre_of_the_bonded_atoms_when_clean_eV": -1.46, "largest_move_of_a_slab_atom_Å": 0.17, "wavenumbers_cm-1": "861i 149 206 263 288 303 375 386 413 416 449 467 504 547 609 659 714 766 787 919 951 1011 1090 1143 1217 1229 1384 1763 2870 3020", "structure_Å": "C1 0.00 0.00 0.33; C2 -0.30 1.11 1.22; H3 -0.15 1.08 2.31; C4 -0.83 2.20 0.47; C5 -1.58 3.41 0.52; H6 -3.04 3.11 1.03; C7 -1.32 4.79 1.20; H8 -1.87 4.96 2.15; C9 -1.81 5.64 0.01; O10 0.05 4.99 1.43; Ru(s) -0.61 -1.07 -1.34; Ru(s) 1.33 1.82 -0.09; Ru(s) 1.72 -0.87 -0.12; Ru(s) -0.92 1.59 -1.49; Ru(s) -1.19 4.27 -1.45; Ru(s) -3.28 2.74 -0.59; Ru(s) -1.46 7.01 -1.42; Ru(s) -3.67 5.43 -0.65; Ru(s) 1.18 4.56 -0.12"}}, "run_times": ["a search for a fragment's poses with the learned potential PET-MAD (90 atoms): 1,071 s on 16 vCPUs (Intel Xeon).", "a search for a step's saddles with the learned potential PET-MAD (90 atoms): 976 s on 16 vCPUs (Intel Xeon).", "rev-vdW-DF2 search for a saddle and its ends in our DFT code, with the learned potential PET-MAD choosing the steps, 2 runs (90 atoms): 602 to 616 s each on 16 vCPUs (AMD EPYC, Intel Xeon).", "rev-vdW-DF2 relaxation of a slab in our DFT code (80 atoms): 45 s on 16 vCPUs (AMD EPYC).", "rev-vdW-DF2 single point on a slab in our DFT code, with a search for lower electronic states, 3 runs (80 to 90 atoms): 29 to 622 s each on 16 vCPUs (AMD EPYC, Intel Xeon).", "r²SCAN+rVV10 single point on a slab in our DFT code, with a search for lower electronic states, 2 runs (80 to 90 atoms): 156 to 268 s each on 16 vCPUs (AMD EPYC).", "optB88-vdW single point on a slab in our DFT code, with a search for lower electronic states, 2 runs (80 to 90 atoms): 54 to 61 s each on 16 vCPUs (AMD EPYC).", "RPBE single point on a slab in our DFT code, with a search for lower electronic states, 2 runs (80 to 90 atoms): 37 to 65 s each on 16 vCPUs (AMD EPYC, Intel Xeon).", "searches for saddles and their ends with a learned potential, and not DFT (90 atoms): 28 s on one shared H100.", "rev-vdW-DF2 force constants of an adsorbate by finite differences in our DFT code, 2 runs (90 atoms): 616 to 664 s each on 16 vCPUs (AMD EPYC)."]}